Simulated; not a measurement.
{"formula": "KLi2As", "space_group": "Pmmn", "property": "band gap under pressure", "method": {"name": "r²SCAN, from cells of slightly less and more volume with the shape and atoms relaxed, at 0 K", "program": "dft", "known_error": "In our tests of r²SCAN on nine mostly stiff crystals without moments, the gap's dE/d ln V was on average 1.0 eV from the measured one and its dE/dP 7 meV per GPa, though a soft crystal's error per GPa can be many times that."}, "notes": ["The remaining notes are on the crystal's structure and ground state.", "The gap in r²SCAN is typically 20 to 30% too narrow, by our tests."], "values": {"gap_slope_with_pressure_meV_per_GPa": 144, "gap_slope_with_log_volume_eV": -3.04, "least_direct_gap_slope_with_log_volume_eV": -3.04, "hydrostatic_bulk_modulus_GPa": 21.1}, "structure": {"origin_choice": 2, "cell": {"a": 4.444, "b": 6.676, "c": 6.271}, "sites": [["K", "2a", 0.25, 0.25, 0.0989], ["Li", "4e", 0.25, 0.0546, 0.596], ["As", "2b", 0.25, 0.75, 0.3385]], "relaxed_in": "r²SCAN", "starting_structure": "a calculated one from the Materials Project"}, "ground_state": {"method": "r²SCAN", "program": "dft", "energy_above_hull_meV_per_atom": 0, "band_gap_eV": 1.2, "magnetic_order": "none"}, "notes_on_the_results": {"notes": ["With 2% less and more volume (steps of 0.02 in ln V), and the shape and atoms relaxed, the pressure changes by +0.44 and −0.40 GPa, which is a bulk modulus of 21.1 GPa. Each 1% of volume changes a by 0.22%, b by 0.31% and c by 0.47%.", "The r²SCAN gap changes by +62 meV when squeezed and by −60 meV when stretched, so dE/d ln V is −3.04 eV and dE/dP is 144.3 meV per GPa.", "The gap stays direct, so the least direct gap has nearly the same slope."]}, "run_times": {"this_property": ["r²SCAN relaxation in a fixed cell, 8 runs (8 atoms, 192 k-points): from 7 s (1 step) to 10 s (4 steps) on 16 vCPUs (AMD EPYC), summing to 68 s.", "r²SCAN single point with band energies, 3 runs (8 atoms, 48 k-points, bands at 57 k-points): 10 s each on 4 vCPUs (AMD EPYC), summing to 30 s.", "Together these used 20 vCPU-minutes."]}}